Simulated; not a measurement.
{"formula": "CsErS2", "space_group": "P6_3/mmc", "property": "effective masses", "method": {"name": "r²SCAN+rVV10 without spin–orbit coupling or phonons, as the bare bands' conductivity masses, averaged over each edge's carriers at 300 K", "program": "Our DFT code and BoltzTraP2 26.3.1", "known_error": "We have no test with 4f electrons in the core, and in our tests against HSE06 with spin–orbit coupling, r²SCAN's mean masses were 8% off for the electrons of 12 semiconductors and 13% off for the holes of nine, which were mostly too light."}, "notes": ["A carrier's mass is the harmonic mean over directions.", "The distance to the next band is the least at one k-point, among the states within 0.1 eV of the edge.", "Real 4f levels, which are left out, can lie within the gap, and then take the place of a band edge.", "Spin–orbit coupling splits a degenerate valence top, and can make the holes' density-of-states mass lighter.", "The remaining notes are on the crystal's structure and ground state.", "Er is calculated as trivalent, with its 4f electrons held in the core, so their moment and levels are left out. Its PAW file is pslibrary's, regenerated with an added f projector that was set by agreement with VASP.", "The gap in r²SCAN+rVV10 is usually too narrow, but the 4f levels that are left out, above all Pr's and Tb's, can really lie inside a wide gap, and make the real one narrower still."], "structure": {"cell": {"a": 4.014, "c": 15.987}, "sites": [["Cs", "2c", "1/3", "2/3", 0.25], ["Er", "2a", 0, 0, 0], ["S", "4f", "1/3", "2/3", 0.5909]], "relaxed_in": "r²SCAN+rVV10", "starting_structure": "a calculated one from the Open Quantum Materials Database"}, "values": {"electron_mass_mₑ": 0.48, "electron_masses_by_direction_mₑ": {"in the ab plane": 0.45, "along c": 0.53}, "electron_density_of_states_mass_mₑ": 1.1, "effective_density_of_conduction_states_at_300_K_per_cm3": 3e+19, "conduction_bottom_at": "M", "distance_to_the_next_conduction_band_eV": 0.36, "hole_mass_mₑ": 1.2, "hole_masses_by_direction_mₑ": {"in the ab plane": 0.83, "along c": 11}, "hole_density_of_states_mass_mₑ": 3.6, "effective_density_of_valence_states_at_300_K_per_cm3": 1.7e+20, "valence_top_at": "Γ", "distance_to_the_next_valence_band_eV": 0.0}, "ground_state": {"method": "r²SCAN+rVV10", "program": "our DFT code", "energy_above_hull_meV_per_atom": 0, "magnetic_order_without_4f_moments": "none"}, "notes_on_the_results": {"notes": ["Two bands meet at the valence top."]}, "run_times": {"this_property": ["Our DFT code, r²SCAN+rVV10 single point with band energies, 2 runs (8 atoms, 72 k-points): 7 s (bands at 28 k-points) and 13 s (bands at 61 k-points) on 4 vCPUs (AMD EPYC).", "Our DFT code, r²SCAN+rVV10 single point with band energies, 4 runs (8 atoms, 72 k-points): from 9 s (bands at 182 k-points) to 13 s (bands at 320 k-points) on 16 vCPUs (AMD EPYC), summing to 45 s.", "BoltzTraP2, band interpolation and Boltzmann transport (8 atoms, 8 bands, 348 irreducible k-points): 33 s on 4 vCPUs (AMD EPYC).", "Together these used 16 vCPU-minutes."]}}